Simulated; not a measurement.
{"formula": "Fe2AsP", "space_group": "Pmc2_1", "property": "orbital make-up of the electronic states", "method": {"name": "r²SCAN, with Löwdin's projections of the states", "program": "our DFT code", "known_error": "In our tests on 61 crystals, our DFT code and VASP agreed within 0.05 eV on a centre and 1 point on a share nine times in ten, but another choice of orbitals often changes a share by 10 to 60% of itself, and typically moves a centre by 0.1 eV, or by 0.3 for an early metal's d and 0.7 for a metal's p."}, "notes": ["Our DFT code projects the states on free atoms' orbitals, made orthogonal by Löwdin's method, and our own script averages over energy, so counts and shares are approximate.", "A shell's centre is the mean energy of the middle 80% of its filled states, over all its element's atoms, and its marks are the means around their 10% and 90% points. Its count includes its share of the bonds, so a formally empty shell has one too.", "Energies are from the Fermi level, and states are counted down to −12 eV, or −17 for As 4s, As 4p and P 3p. A shell may have gaps between its marks, so its centre is a mean and needn't be a level. Weight in a distant band can pull a mark far out, and the centre too.", "Densities of states are of both spins, and are converged to about 5%, except beside narrow peaks and in dips. Those at the Fermi level are averaged over about 0.1 eV, so beside a steep edge they take in its tail.", "The rest of the states lies in shells that aren't named, such as most elements' outer s, or in no orbital, as between the atoms. Most metals' empty p shells aren't projected on, so their neighbours' counts and shares take in part of that weight.", "The remaining notes are on the crystal's structure and ground state.", "r²SCAN puts the magnetic metals Cr, Fe and Co too low in energy beside many of their compounds, so one that has been made can seem unstable, most of all where that element is among its competing phases.", "r²SCAN can give a metal moments that are too large, or that the real one lacks, and can choose the wrong order."], "values": {"filled_shells": {"Fe 3d": {"electrons_per_atom": 7.0, "centre_eV": -2.25, "lower_mark_eV": -4.8, "upper_mark_eV": -0.5}, "As 4s": {"electrons_per_atom": 1.6, "centre_eV": -12.13, "lower_mark_eV": -14.1, "upper_mark_eV": -7.6}, "As 4p": {"electrons_per_atom": 3.6, "centre_eV": -4.67, "lower_mark_eV": -8.0, "upper_mark_eV": -2.0}, "P 3p": {"electrons_per_atom": 3.6, "centre_eV": -4.64, "lower_mark_eV": -7.6, "upper_mark_eV": -2.0}}, "states_at_the_fermi_level_per_eV_per_atom": 0.09, "mean_states_per_eV_per_atom_in_ranges_from_the_fermi_level": {"−1.5 to 0 eV": 0.89, "−0.3 to 0 eV": 0.34, "0 to 0.3 eV": 0.041, "0 to 1.5 eV": 0.48}, "shares_at_the_fermi_level_percent": {"Fe 3d": 81, "P 3p": 7, "As 4p": 6, "As 4s": 1, "the rest": 6}, "states_at_the_fermi_level_per_eV_per_atom_of_its_element": {"Fe 3d": 0.15, "As 4s": 0.002, "As 4p": 0.02, "P 3p": 0.025}}, "structure": {"cell": {"a": 3.192, "b": 5.926, "c": 5.351}, "sites": [["Fe", "2a", 0, 0.0419, 0.0002], ["Fe", "2b", 0.5, 0.4442, 0], ["As", "2a", 0, 0.3214, 0.6936], ["P", "2b", 0.5, 0.1747, 0.2921]], "relaxed_in": "r²SCAN", "starting_structure": "a calculated one from the Materials Project"}, "ground_state": {"method": "r²SCAN", "program": "our DFT code", "energy_above_hull_meV_per_atom": 50, "magnetic_order": "antiferromagnetic"}, "notes_on_the_results": {"notes": ["Within 1.5 eV of the Fermi level the density of states, per eV and atom and averaged over about 0.1 eV, is highest (1.76) at −0.55 eV. It stays above half of that from −0.88 to −0.28 eV. Within 1.5 eV of the Fermi level it is lowest (0.037) at +0.15 eV."]}, "run_times": {"this_property": ["Our DFT code, r²SCAN single point with density of states (8 atoms, 462 k-points, 2,772-point k-mesh for the density of states, spin-polarised): 2.4 min on 16 vCPUs (AMD EPYC)."]}}